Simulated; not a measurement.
{"material": "amorphous Ca₀.₉Hf₀.₁O₁.₁ on GaN", "family": "amorphous insulators on GaN and silicon carbide", "design": {"channel": "GaN", "host": "Ca", "guest": "Hf", "share": 0.1, "nitrogen": 0}, "what": "one cell of amorphous Ca₀.₉Hf₀.₁O₁.₁", "formula": "Ca47Hf5O57", "method": "Quenched from the melt with the learned potential PET-MAD, which also gave the vibrations, and relaxed with its cell in r²SCAN (our DFT code). The gap with vibrations is from one snapshot, so its difference from the gap at rest is noisy. A gap is at Γ. It passes over one filled level for every 20 anions, and up to as many empty ones that are spread over fewer than ten atoms. Our DFT code is version 0.2.0, and VASP is version 6.6.1, in our patched build r10. PET-MAD gives forces in two ways, as the gradient of its energy and by a quicker direct prediction, which needn't agree with it. This cell was quenched with the gradient, and the glasses in the method's own check against measurements with the direct forces. The optical permittivity is from r²SCAN in VASP.", "check_against_measurements": {"summary": "Barriers for holes were compared with 18 photoemission values from three groups, mostly of simple oxides on GaN. A change of insulator within one group's values was 0.63 eV off, against 1.03 eV for predicting no change, but among the metal oxides alone it was hardly better than predicting no change. Barriers for electrons failed the same check (1.6 eV off, no better than no change), and oxynitrides, the interface's own dipole and the other properties are unchecked.", "properties": {"barrier for holes": {"bar": "missed, with an error in a change of 0.63 eV, where 0.5 was allowed and predicting no change gives 1.03", "least_change_taken_as_resolved": "0.65 eV"}}, "failed": {"barrier for electrons": "an error in a change of 1.63 eV, against a bar of 0.50 and 1.60 for predicting no change"}}, "known_limit": "Against 12 measured cases on GaN and SiC, ten of this method's conduction edges were within about 0.8 eV, as often high as low. MgO's was about 3 eV too low, and that of an oxide of Al and Ti 1.5 eV too high. So a change in the barrier for electrons between insulators was no better than predicting none.", "caveats": ["By our own rule, a cell is partly crystallised if its cations' strongest Bragg peak is over half a perfect crystal's. Glassy ones have 0.15 to 0.4 of it, and some lie between.", "The hybrid's gaps of these glasses can miss those of real films by about 2 eV either way. Silica's is 9.9 eV against a measured 8.9 (Afanas'ev and Stesmans, 2000), and MgO's barriers on GaN are 2.3 eV for holes and 0.1 for electrons, against a measured 1.2 and 2.8 (Supardan and colleagues, 2019)."], "quench_ps": 14.4, "partly_crystallised": false, "density_g_cm3": 3.591, "optical_permittivity_zz": 3.357, "gap_ev": {"r2scan": 3.458, "hse06": 4.433, "dielectric_dependent_pbe0": 5.583, "dielectric_dependent_pbe0_with_vibrations": 5.414}, "cations": {"Ca": {"anions_around": 5.298, "median_bond_angstrom": 2.347}, "Hf": {"anions_around": 5.6, "median_bond_angstrom": 2.071}}, "largest_force_left_ev_angstrom": 0.028, "structure_from_learned_potential": {"lattice_angstrom": [[11.963, 0.0, 0.0], [0.0, 11.963, 0.0], [0.0, 0.0, 11.963]], "sites_fractional": [["Ca", 0.0209, 0.1728, 0.4327], ["O", 0.8423, 0.2189, 0.0179], ["O", 0.5437, 0.779, 0.6243], ["Ca", 0.1153, 0.6678, 0.2796], ["Ca", 0.8639, 0.9037, 0.2548], ["Ca", 0.4266, 0.2268, 0.0094], ["O", 0.7107, 0.5314, 0.576], ["Ca", 0.3191, 0.4763, 0.3791], ["Ca", 0.5409, 0.9186, 0.2031], ["O", 0.0102, 0.5805, 0.5655], ["Ca", 0.6893, 0.105, 0.3608], ["O", 0.7248, 0.6451, 0.3247], ["Ca", 0.944, 0.3541, 0.9315], ["Ca", 0.5585, 0.8991, 0.9234], ["Ca", 0.2217, 0.5539, 0.6003], ["Ca", 0.0321, 0.4333, 0.4354], ["Ca", 0.3031, 0.9997, 0.9625], ["Ca", 0.8477, 0.6324, 0.4833], ["Ca", 0.3648, 0.5415, 0.8445], ["O", 0.5572, 0.5296, 0.8082], ["Hf", 0.3282, 0.0494, 0.7066], ["O", 0.8889, 0.7415, 0.1328], ["O", 0.4958, 0.1176, 0.3544], ["Ca", 0.0325, 0.1198, 0.9981], ["O", 0.0114, 0.2873, 0.2878], ["O", 0.8365, 0.01, 0.6777], ["Ca", 0.8236, 0.1329, 0.817], ["O", 0.4508, 0.9397, 0.7638], ["O", 0.2099, 0.5029, 0.2023], ["O", 0.9827, 0.0079, 0.1489], ["O", 0.5993, 0.2849, 0.9853], ["O", 0.2018, 0.3767, 0.4964], ["Hf", 0.3498, 0.4594, 0.1214], ["O", 0.4817, 0.0429, 0.0512], ["Ca", 0.6531, 0.7708, 0.4637], ["O", 0.5336, 0.787, 0.0776], ["Ca", 0.5509, 0.1679, 0.7743], ["O", 0.9588, 0.559, 0.302], ["O", 0.0905, 0.3112, 0.0393], ["Ca", 0.1844, 0.9853, 0.4776], ["O", 0.7153, 0.0082, 0.2014], ["Ca", 0.6726, 0.3993, 0.8576], ["O", 0.7042, 0.7564, 0.8706], ["Ca", 0.4905, 0.9866, 0.4873], ["Ca", 0.3459, 0.7674, 0.068], ["Ca", 0.7227, 0.3701, 0.1048], ["O", 0.516, 0.7963, 0.35], ["Ca", 0.368, 0.0899, 0.2241], ["O", 0.0282, 0.2196, 0.8147], ["Ca", 0.8152, 0.3849, 0.6377], ["O", 0.3988, 0.5937, 0.0382], ["O", 0.144, 0.8395, 0.3548], ["Ca", 0.1607, 0.9552, 0.2026], ["O", 0.2196, 0.1053, 0.0804], ["O", 0.9602, 0.3054, 0.5505], ["Ca", 0.3325, 0.7919, 0.3816], ["O", 0.4531, 0.3753, 0.4678], ["Hf", 0.8596, 0.9382, 0.5242], ["O", 0.3643, 0.7454, 0.8538], ["O", 0.4513, 0.1247, 0.6129], ["O", 0.6786, 0.9617, 0.4968], ["O", 0.8524, 0.4834, 0.8172], ["Ca", 0.048, 0.0426, 0.7277], ["O", 0.7061, 0.2628, 0.2499], ["O", 0.9557, 0.985, 0.8862], ["O", 0.6896, 0.5714, 0.0973], ["Ca", 0.6707, 0.1134, 0.0447], ["O", 0.8858, 0.4858, 0.0798], ["Ca", 0.9903, 0.8593, 0.0193], ["Ca", 0.0133, 0.5717, 0.7517], ["Ca", 0.1125, 0.3026, 0.6549], ["Ca", 0.167, 0.7919, 0.8436], ["O", 0.2024, 0.13, 0.6127], ["O", 0.2054, 0.7326, 0.67], ["Ca", 0.6478, 0.9317, 0.685], ["Ca", 0.1786, 0.2411, 0.2003], ["O", 0.3936, 0.6039, 0.6517], ["Ca", 0.5712, 0.6435, 0.9667], ["O", 0.8852, 0.8068, 0.4193], ["Ca", 0.8771, 0.1676, 0.2061], ["O", 0.3682, 0.2917, 0.1857], ["O", 0.877, 0.0557, 0.3956], ["O", 0.2085, 0.9687, 0.798], ["Ca", 0.5267, 0.3163, 0.3057], ["Ca", 0.0344, 0.431, 0.1687], ["O", 0.2099, 0.1154, 0.3457], ["Ca", 0.839, 0.6292, 0.949], ["O", 0.6644, 0.0388, 0.8571], ["O", 0.3443, 0.8993, 0.2188], ["Ca", 0.671, 0.6596, 0.7107], ["O", 0.3542, 0.1571, 0.837], ["O", 0.7906, 0.7898, 0.6223], ["Hf", 0.8284, 0.6074, 0.2017], ["O", 0.7016, 0.2716, 0.733], ["Ca", 0.0816, 0.7603, 0.5235], ["O", 0.9826, 0.7224, 0.8658], ["Hf", 0.3823, 0.7734, 0.6858], ["O", 0.1771, 0.8444, 0.0327], ["Ca", 0.3367, 0.2283, 0.4903], ["Ca", 0.8582, 0.8516, 0.7922], ["Ca", 0.5606, 0.6497, 0.2265], ["O", 0.3335, 0.9045, 0.5632], ["O", 0.461, 0.4925, 0.2442], ["O", 0.3419, 0.3894, 0.9674], ["Ca", 0.5295, 0.4794, 0.6001], ["O", 0.2295, 0.6332, 0.4208], ["O", 0.0265, 0.941, 0.5667], ["O", 0.1687, 0.4543, 0.7671], ["Ca", 0.2023, 0.3015, 0.8893]]}, "structure_after_r2scan": {"lattice_angstrom": [[12.009, -0.024, 0.029], [-0.024, 11.89, -0.103], [0.029, -0.103, 11.945]], "sites_fractional": [["Ca", 0.0211, 0.1731, 0.4307], ["O", 0.8426, 0.2191, 0.0181], ["O", 0.5421, 0.78, 0.624], ["Ca", 0.1171, 0.6672, 0.2788], ["Ca", 0.8621, 0.9043, 0.2532], ["Ca", 0.4264, 0.2267, 0.0097], ["O", 0.7102, 0.5313, 0.5749], ["Ca", 0.3202, 0.4749, 0.3816], ["Ca", 0.5413, 0.9204, 0.2042], ["O", 0.0094, 0.5823, 0.5653], ["Ca", 0.6884, 0.1066, 0.3621], ["O", 0.7227, 0.6423, 0.3227], ["Ca", 0.9452, 0.354, 0.9309], ["Ca", 0.5598, 0.9, 0.9239], ["Ca", 0.2212, 0.5534, 0.6022], ["Ca", 0.0348, 0.4347, 0.4352], ["Ca", 0.3042, 0.9979, 0.9607], ["Ca", 0.8473, 0.6321, 0.4813], ["Ca", 0.3644, 0.5414, 0.8462], ["O", 0.5563, 0.5282, 0.806], ["Hf", 0.3296, 0.0493, 0.7076], ["O", 0.8873, 0.7417, 0.1311], ["O", 0.4956, 0.1156, 0.354], ["Ca", 0.0333, 0.1198, 0.9981], ["O", 0.011, 0.2873, 0.2873], ["O", 0.8357, 0.0105, 0.6779], ["Ca", 0.8236, 0.1335, 0.8186], ["O", 0.4461, 0.9366, 0.7687], ["O", 0.21, 0.4987, 0.2058], ["O", 0.9834, 0.0089, 0.1492], ["O", 0.5994, 0.284, 0.9814], ["O", 0.2026, 0.376, 0.4973], ["Hf", 0.3505, 0.4591, 0.1241], ["O", 0.4822, 0.0434, 0.0525], ["Ca", 0.6523, 0.7691, 0.4625], ["O", 0.5349, 0.7887, 0.0764], ["Ca", 0.5528, 0.1716, 0.7786], ["O", 0.958, 0.5609, 0.3021], ["O", 0.0907, 0.3106, 0.0388], ["Ca", 0.1851, 0.9863, 0.4774], ["O", 0.716, 0.0096, 0.2008], ["Ca", 0.6743, 0.4022, 0.8577], ["O", 0.7048, 0.7558, 0.8706], ["Ca", 0.4912, 0.9829, 0.4847], ["Ca", 0.3468, 0.7688, 0.0661], ["Ca", 0.724, 0.3685, 0.103], ["O", 0.5159, 0.7981, 0.35], ["Ca", 0.3676, 0.0898, 0.2231], ["O", 0.0289, 0.219, 0.8142], ["Ca", 0.8146, 0.385, 0.6361], ["O", 0.4017, 0.5943, 0.0438], ["O", 0.1451, 0.8393, 0.3547], ["Ca", 0.1607, 0.9551, 0.2026], ["O", 0.221, 0.105, 0.0806], ["O", 0.962, 0.3083, 0.55], ["Ca", 0.3325, 0.7907, 0.3806], ["O", 0.4526, 0.3734, 0.4696], ["Hf", 0.8584, 0.9394, 0.5224], ["O", 0.3613, 0.7434, 0.8563], ["O", 0.455, 0.1215, 0.6158], ["O", 0.6785, 0.9621, 0.4949], ["O", 0.8534, 0.4825, 0.8169], ["Ca", 0.0489, 0.0421, 0.7278], ["O", 0.7038, 0.2617, 0.2473], ["O", 0.9565, 0.9843, 0.8857], ["O", 0.6905, 0.5706, 0.0932], ["Ca", 0.67, 0.1148, 0.0462], ["O", 0.8866, 0.4854, 0.0794], ["Ca", 0.9897, 0.8592, 0.0193], ["Ca", 0.0122, 0.5713, 0.7514], ["Ca", 0.1127, 0.3019, 0.6546], ["Ca", 0.1653, 0.7927, 0.8446], ["O", 0.2059, 0.1306, 0.6142], ["O", 0.2048, 0.7331, 0.6711], ["Ca", 0.6474, 0.935, 0.6829], ["Ca", 0.1794, 0.2421, 0.2011], ["O", 0.3923, 0.6028, 0.6526], ["Ca", 0.5721, 0.6435, 0.9659], ["O", 0.8814, 0.8073, 0.4157], ["Ca", 0.8759, 0.1666, 0.2062], ["O", 0.3693, 0.2915, 0.1872], ["O", 0.875, 0.0579, 0.3954], ["O", 0.2077, 0.9698, 0.7983], ["Ca", 0.5271, 0.3166, 0.3062], ["Ca", 0.0332, 0.43, 0.1691], ["O", 0.2099, 0.1161, 0.3452], ["Ca", 0.8381, 0.6307, 0.9498], ["O", 0.6644, 0.0397, 0.8577], ["O", 0.3442, 0.8987, 0.2188], ["Ca", 0.6693, 0.6621, 0.7085], ["O", 0.3549, 0.1588, 0.8386], ["O", 0.7882, 0.7905, 0.6202], ["Hf", 0.8289, 0.607, 0.2007], ["O", 0.7039, 0.2715, 0.7334], ["Ca", 0.0841, 0.7598, 0.5242], ["O", 0.9814, 0.7232, 0.8653], ["Hf", 0.3808, 0.7737, 0.6872], ["O", 0.1764, 0.8444, 0.0331], ["Ca", 0.3386, 0.2256, 0.4909], ["Ca", 0.8572, 0.8517, 0.7912], ["Ca", 0.5605, 0.6492, 0.2232], ["O", 0.3332, 0.9032, 0.5625], ["O", 0.4612, 0.4925, 0.2474], ["O", 0.3416, 0.3894, 0.9688], ["Ca", 0.5291, 0.4785, 0.6022], ["O", 0.2277, 0.6319, 0.4225], ["O", 0.0253, 0.9427, 0.5635], ["O", 0.1684, 0.4548, 0.7682], ["Ca", 0.2029, 0.3005, 0.8891]]}, "run_times": ["r²SCAN and HSE06 on the channel's crystal in our DFT code (4 atoms): 11 s on 16 vCPUs (Intel Xeon).", "melt and quench of the insulator on the channel with PET-MAD, 10 runs (292 atoms): 1,151 to 2,296 s each on 16 vCPUs (AMD EPYC).", "r²SCAN relaxation of the stack in our DFT code, 10 runs (382 atoms): 377 to 1,140 s each on 16 vCPUs (AMD EPYC, Intel Xeon).", "melt, quench and vibrations of the glass with PET-MAD, on its energy's gradient, 6 runs (109 atoms): 3,673 to 3,803 s each on 4 vCPUs (AMD EPYC).", "r²SCAN relaxation of the glass in our DFT code, 6 runs (109 atoms): 80 to 2,000 s each on 16 vCPUs (AMD EPYC, Intel Xeon).", "levels of the glass in our DFT code, once with HSE06 and twice with dielectric-dependent PBE0, 6 runs (109 atoms): 350 to 1,003 s each on 16 vCPUs (AMD EPYC, Intel Xeon)."]}